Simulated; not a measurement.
{"formula": "ZrMnAs2", "space_group": "P4/nmm", "property": "orbital make-up of the electronic states", "method": {"name": "r²SCAN, with Löwdin's projections of the states", "program": "our DFT code", "known_error": "In our tests on 61 crystals, our DFT code and VASP agreed within 0.05 eV on a centre and 1 point on a share nine times in ten, but another choice of orbitals often changes a share by 10 to 60% of itself, and typically moves a centre by 0.1 eV, or by 0.3 for an early metal's d and 0.7 for a metal's p."}, "notes": ["Our DFT code projects the states on free atoms' orbitals, made orthogonal by Löwdin's method, and our own script averages over energy, so counts and shares are approximate.", "A shell's centre is the mean energy of the middle 80% of its filled states, over all its element's atoms, and its marks are the means around their 10% and 90% points. Its count includes its share of the bonds, so a formally empty shell has one too.", "Energies are from the Fermi level, and states are counted down to −12 eV, or −17 for Zr 4d, As 4s and As 4p. A shell may have gaps between its marks, so its centre is a mean and needn't be a level. Weight in a distant band can pull a mark far out, and the centre too.", "Densities of states are of both spins, and are converged to about 5%, except beside narrow peaks and in dips. Those at the Fermi level are averaged over about 0.1 eV, so beside a steep edge they take in its tail.", "The rest of the states lies in shells that aren't named, such as most elements' outer s, or in no orbital, as between the atoms. Most metals' empty p shells aren't projected on, so their neighbours' counts and shares take in part of that weight.", "The remaining notes are on the crystal's structure and ground state.", "r²SCAN can give a metal moments that are too large, or that the real one lacks, and can choose the wrong order."], "structure": {"origin_choice": 2, "cell": {"a": 3.799, "c": 9.665}, "sites": [["Zr", "2c", 0.25, 0.25, 0.2797], ["Mn", "2a", 0.75, 0.25, 0], ["As", "2b", 0.75, 0.25, 0.5], ["As", "2c", 0.25, 0.25, 0.8204]], "relaxed_in": "r²SCAN", "starting_structure": "a calculated one from the Alexandria database"}, "values": {"filled_shells": {"Zr 4d": {"electrons_per_atom": 3.1, "centre_eV": -3.21, "lower_mark_eV": -8.6, "upper_mark_eV": -0.8}, "Mn 3d": {"electrons_per_atom": 5.7, "centre_eV": -2.49, "lower_mark_eV": -4.5, "upper_mark_eV": -0.6}, "As 4s": {"electrons_per_atom": 1.6, "centre_eV": -11.93, "lower_mark_eV": -13.8, "upper_mark_eV": -6.8}, "As 4p": {"electrons_per_atom": 3.7, "centre_eV": -4.32, "lower_mark_eV": -7.2, "upper_mark_eV": -1.8}}, "states_at_the_fermi_level_per_eV_per_atom": 0.41, "mean_states_per_eV_per_atom_in_ranges_from_the_fermi_level": {"−1.5 to 0 eV": 0.49, "−0.3 to 0 eV": 0.49, "0 to 0.3 eV": 0.35, "0 to 1.5 eV": 0.55}, "shares_at_the_fermi_level_percent": {"Mn 3d": 46, "Zr 4d": 25, "As 4p": 17, "As 4s": 3, "the rest": 8}, "states_at_the_fermi_level_per_eV_per_atom_of_its_element": {"Zr 4d": 0.42, "Mn 3d": 0.75, "As 4s": 0.025, "As 4p": 0.14}}, "ground_state": {"method": "r²SCAN", "program": "our DFT code", "energy_above_hull_meV_per_atom": 126, "magnetic_order": "ferromagnetic"}, "notes_on_the_results": {"notes": ["Within 1.5 eV of the Fermi level the density of states, per eV and atom and averaged over about 0.1 eV, is highest (0.80) at +1.30 eV. Within 1.5 eV of the Fermi level it is lowest (0.32) at +0.25 eV."]}, "run_times": {"this_property": ["Our DFT code, r²SCAN single point with density of states (8 atoms, 324 k-points, 2,023-point k-mesh for the density of states, spin-polarised): 21 s on 16 vCPUs (AMD EPYC)."]}}